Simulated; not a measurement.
{"formula": "C3H2KN5O5", "space_group": "P2_1/c", "property": "one free layer's structure and bands, and the energy to peel it off the crystal", "method": {"name": "r²SCAN+rVV10, with HSE06 for the gap that is marked so", "program": "dft", "known_error": "In our tests its exfoliation energies lay within the wide scatter of measurements for three crystals and 35% under the one measurement for a fourth, the gaps of 11 monolayers were on average a fifth narrower than tunnelling spectra give on a substrate (which itself narrows them), and the ionisation energies of three dichalcogenides were within 0.15 eV of the usual values on a substrate, so that with the narrow gaps their affinities came out 0.4 to 0.6 eV too large, while wide-gap BN's ionisation energy was 1.5 eV too small. Those tests were all without HSE06."}, "notes": ["Energies are for each Å² that the layer has in the crystal.", "The layers touch through hydrogen atoms and may be held by hydrogen bonds, which hold none of the crystals in our tests.", "X lies along the layer's a, and Y along its b.", "The layer's values leave out spin–orbit coupling.", "The shortest contact between the crystal's layers is O–H.", "The layer was relaxed with about 14 Å of vacuum between its images, keeping its symmetry, and wasn't tested for distortions or unstable vibrations. Its cell is converged to about 0.3% by its stress, with any steps made between relaxations in fixed cells.", "The space group and the ground state are the bulk crystal's, as are the sizes of the errors in the later notes, though their warnings about the method hold for the layer too.", "The remaining notes are on the crystal's structure and ground state.", "The gap in r²SCAN+rVV10 is typically 20 to 30% too narrow, by our tests."], "caution": "Some of these results are doubtful; see the notes after them.", "structure": {"free_layer": {"layer_group_in_its_standard_setting": "p2_1/b11", "cell": {"a": 7.12, "b": 9.226, "gamma": 90.0}, "columns": ["element", "x", "y", "height_Å"], "atoms": [["K", 0.0918, 0.8287, -0.731], ["K", 0.4082, 0.3288, -0.731], ["K", 0.5918, 0.6713, 0.731], ["K", 0.9082, 0.1712, 0.731], ["C", 0.5227, 0.5885, -3.536], ["C", 0.9773, 0.0885, -3.536], ["C", 0.5015, 0.8002, -2.711], ["C", 0.9985, 0.3001, -2.711], ["C", 0.5293, 0.9545, -2.567], ["C", 0.9707, 0.4545, -2.567], ["C", 0.0293, 0.5455, 2.567], ["C", 0.4707, 0.0455, 2.567], ["C", 0.0015, 0.6998, 2.711], ["C", 0.4985, 0.1999, 2.711], ["C", 0.0227, 0.9115, 3.536], ["C", 0.4773, 0.4115, 3.536], ["O", 0.1257, 0.4853, -4.491], ["O", 0.3743, 0.9853, -4.491], ["O", 0.5687, 0.727, -3.809], ["O", 0.9313, 0.227, -3.809], ["O", 0.0392, 0.6808, -3.444], ["O", 0.4608, 0.1808, -3.444], ["O", 0.666, 0.1382, -1.373], ["O", 0.834, 0.6382, -1.373], ["O", 0.6982, 0.9177, -0.674], ["O", 0.8018, 0.4177, -0.674], ["O", 0.1982, 0.5823, 0.674], ["O", 0.3018, 0.0823, 0.674], ["O", 0.166, 0.3618, 1.373], ["O", 0.334, 0.8618, 1.373], ["O", 0.5392, 0.8192, 3.444], ["O", 0.9608, 0.3192, 3.444], ["O", 0.0688, 0.773, 3.809], ["O", 0.4312, 0.273, 3.809], ["O", 0.6257, 0.0147, 4.491], ["O", 0.8743, 0.5147, 4.491], ["N", 0.5763, 0.4843, -4.391], ["N", 0.9237, 0.9843, -4.391], ["N", 0.0474, 0.5469, -3.542], ["N", 0.4526, 0.0469, -3.542], ["N", 0.0639, 0.0738, -2.39], ["N", 0.4361, 0.5738, -2.39], ["N", 0.0775, 0.213, -1.873], ["N", 0.4225, 0.713, -1.873], ["N", 0.6331, 0.0066, -1.507], ["N", 0.8669, 0.5066, -1.507], ["N", 0.133, 0.4934, 1.507], ["N", 0.367, 0.9934, 1.507], ["N", 0.5775, 0.287, 1.873], ["N", 0.9225, 0.787, 1.873], ["N", 0.5639, 0.4262, 2.39], ["N", 0.9361, 0.9262, 2.39], ["N", 0.5474, 0.9531, 3.542], ["N", 0.9526, 0.4531, 3.542], ["N", 0.0763, 0.0157, 4.391], ["N", 0.4237, 0.5157, 4.391], ["H", 0.6021, 0.5151, -5.338], ["H", 0.8979, 0.0151, -5.338], ["H", 0.5148, 0.3861, -4.272], ["H", 0.9852, 0.8861, -4.272], ["H", 0.0148, 0.1139, 4.272], ["H", 0.4852, 0.6139, 4.272], ["H", 0.1021, 0.9849, 5.338], ["H", 0.3979, 0.4849, 5.338]], "relaxed_in": "r²SCAN+rVV10"}, "bulk_crystal": {"cell": {"a": 10.255, "b": 7.328, "c": 9.668, "beta": 102.33}, "sites": [["K", "4e", 0.0964, 0.0997, 0.1911], ["C", "4e", 0.2203, 0.5305, 0.1083], ["C", "4e", 0.246, 0.5354, 0.2612], ["C", "4e", 0.3485, 0.6031, 0.4702], ["O", "4e", 0.0508, 0.7289, 0.098], ["O", "4e", 0.0936, 0.6374, 0.8991], ["O", "4e", 0.3081, 0.0617, 0.4177], ["O", "4e", 0.3518, 0.636, 0.3334], ["O", "4e", 0.4041, 0.1414, 0.6307], ["N", "4e", 0.1187, 0.6352, 0.0306], ["N", "4e", 0.1846, 0.0483, 0.8456], ["N", "4e", 0.2496, 0.0054, 0.9833], ["N", "4e", 0.3127, 0.0606, 0.5466], ["N", "4e", 0.4398, 0.6835, 0.57], ["H", "4e", 0.4519, 0.6432, 0.6718], ["H", "4e", 0.5143, 0.7551, 0.5409]], "relaxed_in": "r²SCAN+rVV10", "starting_structure": "a measured one from the Crystallography Open Database"}}, "values": {"exfoliation_energy_meV_per_Å2": 26.5, "exfoliation_energy_meV_per_atom": 29, "exfoliation_energy_without_relaxing_the_layer_meV_per_Å2": 36.7, "layer_band_gap_eV": 2.48, "layer_gap_is_direct": null, "layer_least_direct_gap_eV": 2.51, "layer_least_direct_gap_at": "a point 0.8 of the way from Γ to X", "layer_band_gap_hse06_eV": 3.39, "layer_ionisation_energy_eV": 5.61, "layer_electron_affinity_eV": 3.12, "layer_magnetic_order": "none", "layer_thickness_between_outermost_nuclei_Å": 10.68, "layer_strain_when_freed_percent": {"least": -4.6, "greatest": -2.8}, "layer_spacing_in_the_crystal_Å": 10.02, "shortest_contact_between_layers_Å": 2.15}, "ground_state": {"method": "r²SCAN+rVV10", "program": "dft", "energy_above_hull_meV_per_atom": 577, "magnetic_order": "none"}, "notes_on_the_results": {"notes": ["The layer changes its shape when it's freed, with atoms moving by up to 1.2 Å.", "The layer's gap comes out indirect, with its valence top at X and its conduction bottom at Γ, but by under 0.1 eV, too little for the method to settle.", "In HSE06, by the DFT code, at the same positions and without spin–orbit coupling, the layer's gap is 3.39 eV, direct or nearly so. The crystal's gap in HSE06 is 3.07 eV."]}, "run_times": {"this_property": ["r²SCAN+rVV10 single point, 18 runs (64 atoms): from 13 s (36 k-points) to 24 s (12 k-points, cell with vacuum) on 16 vCPUs (AMD EPYC), summing to 5.3 min.", "r²SCAN+rVV10 relaxation in a fixed cell, 10 runs (64 atoms): from 36 s (12 k-points, cell with vacuum, 9 steps) to 96 s (12 k-points, cell with vacuum, 19 steps) on 16 vCPUs (AMD EPYC), summing to 9.5 min.", "r²SCAN+rVV10 single point with band energies, 3 runs (64 atoms, 12 k-points, cell with vacuum): from 29 s (bands at 10 k-points) to 56 s (bands at 40 k-points) on 16 vCPUs (AMD EPYC), summing to 2.3 min.", "HSE06 single point with band energies (64 atoms, 4 k-points, bands at 1 k-point, cell with vacuum): 47 s on 32 vCPUs (AMD EPYC).", "HSE06 single point (64 atoms, 18 k-points): 28 s on 32 vCPUs (AMD EPYC).", "Together these used 5.2 vCPU-hours."]}}